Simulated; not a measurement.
{"material": "A free film of polar orthorhombic (Pca2₁) Hf0.5Zr0.5O2 with (011) faces, 8 layers of cations thick, at its crystal's own lattice, with 4 × (H2O taken up) on each face of the cell, with 1 × (H⁺ taken off on the polarisation's positive face and H⁺ added on its negative one) in the cell", "series": ["A free film of polar orthorhombic (Pca2₁) Hf0.5Zr0.5O2 with (011) faces, 8 layers of cations thick, at its crystal's own lattice, with n × (H2O taken up) on each face of the cell, with 1 × (H⁺ taken off on the polarisation's positive face and H⁺ added on its negative one) in the cell. What changes is the number n.", "A free film of polar orthorhombic (Pca2₁) Hf0.5Zr0.5O2 with (011) faces, 8 layers of cations thick, at its crystal's own lattice, with 4 × (H2O taken up) on each face of the cell. What changes is what cancels the polarisation's bound charge.", "A free film of a compound in the phase polar orthorhombic (Pca2₁) with (011) faces, 8 layers of cations thick, at its crystal's own lattice, with 4 × (H2O taken up) on each face of the cell, with 1 × (H⁺ taken off on the polarisation's positive face and H⁺ added on its negative one) in the cell. What changes is the compound."], "method": "Plane-wave PAW DFT in VASP 6.6.1, with static nuclei and a 600 eV cutoff, on a neutral periodic film of Zr8Hf8O40H16 with 14 Å of vacuum and a dipole correction. It was cut from the crystal's r²SCAN+rVV10 structure (indexed on a cell of 5.248, 5.039 and 5.061 Å at 90.0°, 90.2° and 90.0°), with a face of 5.248 × 7.142 Å at 89.9°. Hf and Zr fill alternate planes, which cross the film. Energies are on a 2×1 k-mesh that is shifted off Γ. Levels are on a 2×2 one with Γ, which can miss a band's edge, and so are HSE06's energies, as differences from r²SCAN+rVV10's. One-shot HSE06 is HSE06's energy and levels on r²SCAN+rVV10's orbitals, without self-consistency. There is no vibrational energy, substrate or electrode. The learned potential PET-MAD, with an electrostatic term of ours, relaxed 2204 arrangements of a face on 2 cuts of the crystal, with the inside held, and then 64 whole films. It also relaxed 6 starts made from the forms that like films take at another thickness or strain, in a smaller cell or in a like compound, or from its own with Hf and Zr exchanged. With steps from PET-MAD, r²SCAN+rVV10 relaxed 11 structures, and this is the lowest that keeps the phase. The others ended +0.01, +0.01, +0.01, +0.02, +0.03, +0.03, +0.03, +0.03, +0.06 and +0.06 eV from it. No larger cell was searched, and no other phase unless this film or a like one fell into it. Every atom was free, with no symmetry. The other functionals' values are single points on that structure and on its crystal's. By our own marks, a film keeps its phase if at most a twentieth of its middle layers' bonds break, as few are new, and as vectors they lie within 0.35 Å of the crystal's on average. A bond that moves by over 1.2 Å counts as broken.", "known_errors": ["We have no measured energy for this sort of ending.", "The crystals' ionisation energies in HSE06, one-shot or self-consistent, against 9 from photoemission on oxides and GaN: 7% off on average (our mark is 10%), and 3 are too large in size; the changes between them are 71% off (mark 50%), and 24 of 27 go the right way. This missed our marks.", "A search with twice the effort, from another seed, found a lower form, by over 0.02 J/m², in 3 of 34 films with an ending or moved ions that keep their phase. The largest gain was 0.09 J/m², or 8% of their mean surface energy.", "The records give the forms so found, but a film with no such start may have missed as much.", "With hydrogen on the faces, the levels depend on which of several nearly tied arrangements is lowest. In 33 of our first 94 watered films with several forms, those within 0.1 eV of each other differed by over 0.5 eV in the vacuum's step, and by up to 1.9 eV, or 30% of an ionisation energy.", "In PBEsol, Quantum ESPRESSO's energies for each area differ from VASP's by 1.1% on average, in 82 of our bare films.", "On average over the 306 of our bare Hf0.5Zr0.5O2 films that had both, one-shot HSE06 differs from self-consistent HSE06 by 0.2% in the energy for each area, +0.05 eV (+0.6%) in the ionisation energy and +0.13 eV (+2.4%) in the gap."], "doubts": ["Some of these results are doubtful; see the notes after them."], "thickness_at_the_crystal's_density_nm": 1.43, "r²SCAN+rVV10_phase": "Of the 81 bonds that its middle has as cut, it has broken 0, and it has made 0 new. As vectors they lie 0.07 Å from the crystal's. The coordination there is 6.8. So it keeps its phase.", "energies": {"about": "The film's energy over that of its crystal and the gases, for the area of its two faces, so it's their mean. The cell takes up 8 H2O, as free molecules at 0 K.", "surface_energy_J_per_m2": {"r²SCAN+rVV10": -0.454, "r²SCAN": -0.453, "PBEsol": -0.578, "LDA": -1.02, "one-shot HSE06": -0.285}, "the_compound's_usual_phase": "monoclinic (P2₁/c)", "the_film's_energy_over_that_phase's_crystal_and_the_gases_meV_per_cation": {"r²SCAN+rVV10": -94.1, "r²SCAN": -77.9, "PBEsol": -113.9, "LDA": -255.1, "one-shot HSE06": -17.2}, "its_own_crystal's_part_of_that_meV_per_cation": {"r²SCAN+rVV10": 38.7, "r²SCAN": 54.6, "PBEsol": 55.2, "LDA": 43.3, "one-shot HSE06": 66.1}, "coverage": "10.67 × (H2O taken up) per nm²", "energy_of_the_change_from_the_bare_film_eV": {"for": "the whole cell", "r²SCAN+rVV10": -11.645, "r²SCAN": -10.436, "PBEsol": -10.436, "LDA": -13.561, "one-shot HSE06": -8.986, "methods_agree_on_the_sign": "yes"}}, "r²SCAN+rVV10_stress": {"about": "The film's stress beyond its crystal's, as the mean of its two faces. It's positive where a face would shrink, and x is along the cell's first axis.", "surface_stress_N_per_m": {"xx": -0.45, "yy": 0.72, "xy": 0.4}}, "r²SCAN+rVV10_polarisation": {"the_crystal's_bound_charge_by_formal_charges": "0.91 e on each face of the cell (39 μC/cm²), positive on the bottom", "opposite_charge_of_the_moved_ions_e": 1, "cations'_mean_shift_against_the_anions_along_x_y_and_the_normal_A": {"in_the_crystal": [0.016, 0.204, -0.203], "in_the_film's_middle": [0.01, 0.209, -0.224]}, "about_that_shift": "The film's is the crystal's, plus the mean change in each middle cation's offset from the centre of the 8 anions that are its nearest in the unstrained crystal.", "that_shift_in_the_middle_along_the_crystal's_as_percent_of_it": 106}, "levels_eV": {"the_top's_vacuum_over_the_bottom's": {"r²SCAN+rVV10": -0.18, "r²SCAN": -0.18, "PBEsol": -0.13, "LDA": -0.09}, "about_the_edges": "Against the vacuum beside each face. The film's own edges are its last filled and first empty levels, wherever in the film they lie. The crystal's edges are those of the bulk, placed by the mean potential at the middle layers' cations, so they leave out surface states and confinement.", "the_film's_own_edges": {"r²SCAN+rVV10": {"top": {"ionisation_energy": 6.37, "electron_affinity": 1.73}, "bottom": {"ionisation_energy": 6.55, "electron_affinity": 1.91}, "gap": 4.64}, "one-shot HSE06": {"top": {"ionisation_energy": 7.13, "electron_affinity": 1.25}, "bottom": {"ionisation_energy": 7.32, "electron_affinity": 1.44}, "gap": 5.88}}, "the_crystal's_edges": {"r²SCAN+rVV10": {"top": {"ionisation_energy": 6.36, "electron_affinity": 1.79}, "bottom": {"ionisation_energy": 6.55, "electron_affinity": 1.97}, "gap": 4.58}, "one-shot HSE06": {"top": {"ionisation_energy": 7.12, "electron_affinity": 1.32}, "bottom": {"ionisation_energy": 7.3, "electron_affinity": 1.51}, "gap": 5.79}}, "change_in_the_crystal's_ionisation_energy_from_the_bare_film_as_the_faces'_mean": {"r²SCAN+rVV10": 0.21, "one-shot HSE06": 0.21, "methods_agree_on_the_sign": "yes"}}, "r²SCAN+rVV10_structure": {"about": "Coordinations are Hoppe's effective ones, with their weighted bond lengths. An anion's charge is Bader's, with its hydrogens'. A face's anions are those down to 1.2 Å under its outer layer of cations.", "space_group_within_0.05_A": "P1", "its_cut_leaves_two_like_faces": false, "the_crystal": {"coordination": 6.8, "bond_A": 2.139, "bader_charge_e": 2.67, "anions": ["4 O on 3 cations at 2.11 Å, -1.33 e", "4 O on 4 cations at 2.18 Å, -1.34 e"]}, "layers_of_cations_from_the_top": {"coordination": [6.3, 6.8, 6.7, 6.8, 6.8, 6.8, 6.8, 6.7], "bond_A": [2.117, 2.139, 2.14, 2.139, 2.14, 2.142, 2.147, 2.132], "bader_charge_e": [2.66, 2.68, 2.67, 2.67, 2.67, 2.67, 2.68, 2.67]}, "spacings_between_them_A": [1.708, 1.81, 1.773, 1.789, 1.776, 1.771, 1.79], "their_changes_from_the_crystal's_percent": [-3.9, 0.9, -0.2, -0.3, 0.0, -1.3, 0.7], "each_face's_anions_and_any_foreign_ones_inside": {"top": ["3 O on 3 cations at 2.10 Å, -1.31 e", "1 OH on 1 cation at 2.09 Å, -0.68 e", "2 OH on 2 cations at 2.21 Å, -0.71 e", "2 OH2 on 0 cations, +0.00 e", "1 OH2 on 1 cation at 2.22 Å, +0.01 e"], "bottom": ["2 O on 3 cations at 2.11 Å, -1.31 e", "3 OH on 1 cation at 2.10 Å, -0.68 e", "1 OH on 2 cations at 2.15 Å, -0.70 e", "1 OH on 3 cations at 2.25 Å, -0.68 e", "1 OH2 on 1 cation at 2.17 Å, -0.02 e"]}, "cell_A": [[5.248, 0.0, 0.0], [0.018, 7.142, 0.0], [0.0, 0.0, 33.0]], "fractional_positions": {"H": "0.3461 0.9800 0.7878; 0.1393 0.5088 0.7652; 0.5677 0.0563 0.7608; 0.5482 0.7802 0.7527; 0.7335 0.6063 0.7414; 0.7841 0.2828 0.7336; 0.0960 0.4948 0.7188; 0.8038 0.9938 0.6984; 0.1596 0.9373 0.6901; 0.4908 0.5867 0.2813; 0.6348 0.2201 0.2624; 0.6196 0.9193 0.2539; 0.3135 0.8045 0.2504; 0.8148 0.7590 0.2399; 0.4053 0.5097 0.2310; 0.9222 0.5132 0.2122", "O": "0.5217 0.9568 0.7811; 0.0088 0.4823 0.7456; 0.5707 0.6682 0.7343; 0.6594 0.1902 0.7251; 0.3441 0.9597 0.6908; 0.8436 0.8990 0.6777; 0.2584 0.4960 0.6768; 0.7350 0.4626 0.6663; 0.1152 0.2127 0.6376; 0.2186 0.7532 0.6237; 0.6186 0.1434 0.6208; 0.7248 0.7212 0.6141; 0.3517 0.4652 0.5843; 0.8522 0.3969 0.5693; 0.2546 0.0075 0.5680; 0.7529 0.9689 0.5583; 0.1141 0.7206 0.5302; 0.2246 0.2586 0.5144; 0.6142 0.6438 0.5140; 0.7248 0.2201 0.5054; 0.3580 0.9662 0.4766; 0.8547 0.8964 0.4603; 0.2534 0.5127 0.4601; 0.7537 0.4720 0.4512; 0.1094 0.2189 0.4248; 0.2286 0.7649 0.4063; 0.6107 0.1428 0.4054; 0.7312 0.7204 0.3971; 0.3649 0.4658 0.3725; 0.8771 0.3746 0.3535; 0.2544 0.0216 0.3524; 0.7478 0.9748 0.3412; 0.1126 0.7213 0.3183; 0.6104 0.5883 0.3057; 0.2406 0.2635 0.2979; 0.7502 0.2232 0.2852; 0.3385 0.9349 0.2602; 0.8104 0.8913 0.2499; 0.2867 0.5737 0.2486; 0.8014 0.5250 0.2340", "Zr": "0.4626 0.2466 0.6714; 0.9570 0.9792 0.6138; 0.4541 0.7430 0.5654; 0.9578 0.4808 0.5081; 0.4579 0.2489 0.4570; 0.9536 0.9881 0.3992; 0.4568 0.7556 0.3517; 0.9934 0.4852 0.2897", "Hf": "0.5185 0.7095 0.6683; 0.0141 0.4910 0.6223; 0.5208 0.2312 0.5611; 0.0226 0.9990 0.5109; 0.5226 0.7309 0.4536; 0.0232 0.4980 0.4037; 0.5287 0.2467 0.3439; 0.0469 0.0099 0.2974"}}, "notes_on_the_results": {"doubts": ["The bare film that its change counts from is only metastable, 0.35 J/m² over one that has left the phase, in r²SCAN+rVV10.", "Some of its molecules are on no cation, and can turn at little cost, so its levels and the vacuum's step are those of just one of many nearly tied arrangements."]}, "run_times": ["a crystal's r²SCAN+rVV10 relaxation in VASP, with steps from PET-MAD, 2 runs (12 atoms): 255 to 281 s each on 16 vCPUs (AMD EPYC, Intel Xeon).", "a search of the faces with the learned potential PET-MAD, 6 runs (48 to 72 atoms): 553 to 1,664 s each on 16 vCPUs (AMD EPYC, Intel Xeon).", "a film's r²SCAN+rVV10 relaxation in VASP, with steps from PET-MAD, 17 runs (48 to 72 atoms): 423 to 2,193 s each on 16 vCPUs (AMD EPYC, Intel Xeon).", "relaxations with the learned potential PET-MAD, 5 runs (48 to 72 atoms): 39 to 83 s each on 8 vCPUs (AMD EPYC, Intel Xeon).", "a film's single points in VASP, in r²SCAN+rVV10, r²SCAN, PBEsol and the LDA, with Bader's charges by critic2, 2 runs (48 to 72 atoms): 595 to 977 s each on 16 vCPUs (AMD EPYC, Intel Xeon).", "a film's one-shot HSE06 single point in VASP, after one in r²SCAN+rVV10, 2 runs (48 to 72 atoms): 780 to 1,162 s each on 16 vCPUs (AMD EPYC).", "a crystal's single points in VASP, in r²SCAN+rVV10, r²SCAN, PBEsol and the LDA, with Bader's charges by critic2 (12 atoms): 135 s on 8 vCPUs (AMD EPYC).", "a crystal's one-shot HSE06 single point in VASP, after one in r²SCAN+rVV10, 3 runs (12 atoms): 174 to 210 s each on 8 vCPUs (AMD EPYC).", "a crystal's single points in VASP, in r²SCAN+rVV10, r²SCAN, PBEsol and the LDA, with Bader's charges by critic2, 2 runs (12 atoms): 169 to 322 s each on 16 vCPUs (AMD EPYC).", "a film's HSE06 single point in VASP, after one in r²SCAN+rVV10 (48 atoms): 4,811 s on 32 vCPUs (AMD EPYC).", "a crystal's HSE06 single point in VASP, after one in r²SCAN+rVV10 (12 atoms): 1,441 s on 32 vCPUs (AMD EPYC).", "a molecule's r²SCAN+rVV10 relaxation in VASP, and its single points in the other functionals (3 atoms): 457 s on 16 vCPUs (AMD EPYC)."]}